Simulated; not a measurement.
{"formula": "Ba3SrO4", "space_group": "Cmmm", "property": "point defect", "of": {"defect": "K on Ba's site", "site": ["Ba", "2a", 0, 0, 0]}, "method": {"name": "r²SCAN supercell at one k-point, searched from several starting structures in PBEsol, relaxed in VASP, given its energies by single points in our DFT code, corrected for its size, and set against HSE06's band edges", "program": "VASP 6.6.1 for the supercells' structures, with our DFT code for their energies, our DFT code for the band edges and the permittivity, and pydefect 0.10.1 for the correction", "known_error": "Twenty-four acceptors' levels were 0.26 eV from measured ones on average, and mostly too deep, and localised holes were up to 0.8 eV too deep; formation energies were 0.5 eV off for Schottky and Frenkel pairs, nearly all in halides, and a like calculation of neutral oxygen vacancies was 0.8 eV off. All those tests but the oxygen vacancies' had VASP's energies for the supercells, and not our DFT code's. The cells weren't relaxed again in our DFT code, which would usually change the energies only slightly."}, "notes": ["Charges from +1 to −1 were calculated, in a supercell of 48 atoms whose images lie 10.2 Å apart. There, at one mean-value k-point, away from Γ, VASP relaxed eleven defect structures with PBEsol, and then, with r²SCAN, the best at each charge that the defect held. A relaxation stops, often at its first step in the second functional, once it is predicted to gain under 4 meV more in the first or 8 meV in the second, and that gain is counted. One that runs out of steps may have up to 50 meV left. The size correction (after Kumagai and Oba) uses a static permittivity of 49 to 64 by axis. Of two sites it is on the one that is lowest at a charge of −1, by 0.41 eV in PBEsol. Its other charges were started only there, and on another site its levels may differ.", "The remaining notes are on the crystal's structure and ground state.", "The gap in r²SCAN is typically 20 to 30% too narrow, by our tests."], "caution": "Some of these results are doubtful; see the notes after them.", "values": {"host_band_gap_eV": 3.4, "stable_charges": [0, -1], "further_charges_may_be_stable": true, "transition_levels": [{"charges": "0/-1", "above_valence_band_eV": null, "below_conduction_band_eV": null}], "formation_energy_with_fermi_level_at_valence_band_top_eV": {"+1": null, "0": 0.56, "-1": 0.78}, "formation_energy_with_fermi_level_in_mid_gap_eV": -0.92, "growth_for_these_energies": {"favours_the_defect": "most", "chemical_potentials_from_elements_at_0_K_eV": {"K": -1.14, "Ba": -4.3}, "in_equilibrium_with": ["the phases into which the crystal would decompose, in its place", "solid BaO from the Materials Project", "solid K₂O₂ from the Materials Project"]}, "unpaired_electrons": {"0": 1, "-1": 0}}, "structure": {"cell": {"a": 7.719, "b": 10.903, "c": 3.853}, "sites": [["Ba", "2a", 0, 0, 0], ["Ba", "4f", 0.25, 0.25, 0.5], ["Sr", "2b", 0.5, 0, 0], ["O", "4h", 0.2595, 0, 0.5], ["O", "4i", 0, 0.2559, 0]], "relaxed_in": "r²SCAN", "starting_structure": "a calculated one from the Alexandria database"}, "ground_state": {"method": "r²SCAN", "program": "our DFT code", "energy_above_hull_meV_per_atom": 24, "magnetic_order": "none"}, "notes_on_the_results": {"notes": ["Aligned by the mean electrostatic potential, HSE06's valence-band top lies 0.73 eV below r²SCAN's, and its conduction-band bottom 0.31 eV above r²SCAN's, whose gap is 2.36 eV with the supercell's settings. Unless it is said below, a deep level stays put while those edges move, so its depth changes by that edge's shift.", "The formation energies and levels are from single points in our DFT code with r²SCAN, at the same k-point, on the structures that VASP relaxed: the perfect cell's and the defect's at charges of +1, 0 and −1, and also as the trapped hole distorts it. The elements' energies are our DFT code's too, as the chemical potentials are. The structures, the spins, the orbitals that decide which states count and the relaxation that follows a capture are VASP's. So are r²SCAN's own gap and band edges above.", "At the level (0/−1) the hole is localised on a single O (one with 3 Ba, 1 K and 2 Sr neighbours), though it is at the point of spreading. Its energy is taken from the orbital that it empties, in the distorted cell with that orbital filled, since r²SCAN would spread it out, and moves with the valence-band top from r²SCAN to HSE06. It isn't known whether the defect can turn positive, since no starting structure put a second hole into the first one's distortion.", "At a charge of −1, it has 6 O at 2.89 to 2.91 Å, where Ba had 6 O at 2.78 Å. At a charge of 0 the defect has the localised hole. 81% of its orbital is on one O. The O's 2 bonds to Sr, of 2.57 to 2.65 Å, lengthen by between 0.06 and 0.15 Å, its 3 bonds to Ba, of 2.69 to 2.78 Å, lengthen by between 0.11 and 0.22 Å, and its bond to K, of 2.89 Å, lengthens by 0.04 Å.", "At a charge of +1 it or the atoms near it can rearrange, but the best such structure that was found didn't come out stable: it has 6 O at 2.54 to 3.00 Å, where Ba had 6 O at 2.78 Å, and lies 0.5 Å off the site, and 2 O atoms have moved 1.1 to 1.2 Å off their sites, and two O have formed a bond of 1.54 Å.", "These energies put the crystal 24 meV per atom above its competing phases of other formulas, which is within the functional's error, so it is taken as level with them, which narrows the chemical potentials' range or fixes them.", "At a charge of 0 the defect can capture an electron from the conduction-band bottom, which frees 3.18 eV. Its luminescence isn't settled, since no structure was found in which the atoms are at rest and the carrier is still tightly trapped in the same way.", "O₂ is taken as no richer than at 1000 K and 1 bar, and all else is at 0 K. With the Fermi level less than 2.62 eV below the conduction-band bottom its energy is below zero, so it would form until it had pushed the Fermi level back.", "Only the nearest neighbours are listed, so longer bonds may be left out. HSE06 often makes so wide a gap too narrow, by a few tenths of an eV or, in the widest, by over 2 eV, so levels may lie further from one edge or both than is given, and one just inside the true gap may be missed. The edges' error also passes into the formation energies of charged states, and of those with a shallow or localised carrier.", "With two or more holes, this defect may have a lower structure than the search found, since two O atoms can then bond, and not every pair was tried. So the values that this is likeliest to change aren't given, and the others are for the structures that were found."]}, "run_times": {"this_property": ["Our DFT code, r²SCAN single point (8 atoms, 54 k-points): 5 s on 4 vCPUs (AMD EPYC).", "Our DFT code, HSE06 single point with band energies (8 atoms, 54 k-points, bands at 1 k-point): 27 s on 16 vCPUs (AMD EPYC).", "Our DFT code, r²SCAN single point with band energies (8 atoms, 128 k-points, bands at 4 k-points): 7 s on 4 vCPUs (AMD EPYC).", "Our DFT code, r²SCAN DFPT Γ-point phonons, permittivity and Born charges with their ground state (8 atoms, 96 k-points, further k-points of its own for the field's response): 20 s on 16 vCPUs (AMD EPYC).", "pydefect, finite-size charge corrections, 15 runs: 2 to 3 s each on 4 vCPUs (AMD EPYC), summing to 34 s.", "Our DFT code, r²SCAN single point, 5 runs (48 atoms, 1 k-point): from 28 s to 56 s (spin-polarised) on 4 vCPUs (Intel Xeon), summing to 3.1 min.", "Our DFT code, r²SCAN single point with band energies (8 atoms, 128 k-points, bands at 16 k-points): 9 s on 4 vCPUs (Intel Xeon).", "Its runs, timed or not, include those on the perfect crystal, and any on an element, but not those behind its hull of competing phases."]}}